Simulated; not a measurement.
{"formula": "HgZn3Se4", "space_group": "Pmn2_1", "property": "surface energy and band edges", "of": {"face": "(1 1 0)", "termination": "HgSe, with ZnSe at 0.43 Å beneath it as cut"}, "method": {"name": "r²SCAN+rVV10 on a slab, with HSE06 for the band edges that are marked so", "program": "dft", "known_error": "In our tests on ten faces, ionisation energies were on average 0.4 eV off in HSE06 and 0.8 in r²SCAN, and up to 1.1 and 1.7 too low (MgO), and seven faces' affinities 0.3 and 0.4 eV off on average, and up to 0.9 and 1.2; the surface energy is untested."}, "notes": ["The cut breaks 5.6 Zn–Se (2.44 to 2.46 Å) and 2.8 Hg–Se (2.65 Å) bonds per nm², for the two new faces together.", "The slab is bare and stoichiometric. A learned potential (PET-OMat) chose its cut and starting positions, from which r²SCAN+rVV10 relaxed it, with its middle held. A reconstruction may have been missed.", "The values leave out spin–orbit coupling.", "The remaining notes are on the crystal's structure and ground state.", "Without spin–orbit coupling, a narrow gap in r²SCAN+rVV10 of a compound of Sb, Te, Hg or Tl can be too wide as well as too narrow."], "values": {"surface_energy_J_per_m2": 0.43, "ionisation_energy_eV": 5.73, "electron_affinity_eV": 4.61, "ionisation_energy_hse06_eV": 6.04, "electron_affinity_hse06_eV": 4.34, "gap_at_face_eV": 1.12, "tensile_surface_stress_averaged_over_directions_N_per_m": 0.1, "outer_atoms_move_out_from_slab_middle_A": {"Se": 0.08, "Hg": -0.51}}, "structure": {"cell": {"a": 8.127, "b": 7.031, "c": 6.69}, "sites": [["Hg", "2a", 0, 0.1651, 0], ["Zn", "2a", 0, 0.8261, 0.4948], ["Zn", "4b", 0.2495, 0.3357, 0.4927], ["Se", "2a", 0, 0.161, 0.3953], ["Se", "2a", 0, 0.8109, 0.86], ["Se", "4b", 0.2364, 0.6579, 0.3583]], "relaxed_in": "r²SCAN+rVV10", "starting_structure": "a calculated one from the Alexandria database", "slab": {"atoms": 48, "thickness_A": 16.0, "surface_cell": {"a": 6.69, "b": 10.75, "gamma": 90.0}}}, "ground_state": {"method": "r²SCAN+rVV10", "program": "dft", "energy_above_hull_meV_per_atom": 15, "magnetic_order": "none"}, "notes_on_the_results": {"notes": ["Another cut of this face gives 0.48 J/m²."]}, "run_times": {"this_property": ["The learned potential PET-OMat, first guess at the structure, which DFT may not use (16 atoms): 9 s on 4 vCPUs (AMD EPYC).", "The learned potential PET-OMat, screening and relaxations of candidate slabs, 4 runs (at most 128 atoms): from 66 s (1 face) to 4.5 min (13 faces) on 16 vCPUs, summing to 8.7 min.", "r²SCAN+rVV10 relaxation in a fixed cell, 10 runs (cell with vacuum): from 23 s (32 atoms, 6 k-points, 5 steps) to 47 s (48 atoms, 9 k-points, 4 steps) on 16 vCPUs, summing to 5.4 min.", "r²SCAN+rVV10 single point, 6 runs (32 atoms, cell with vacuum): from 41 s (9 k-points) to 48 s (4 k-points) on 4 vCPUs (AMD EPYC), summing to 4.4 min.", "r²SCAN+rVV10 single point, 10 runs (cell with vacuum): from 9 s (32 atoms, 6 k-points) to 34 s (48 atoms, 9 k-points) on 16 vCPUs (AMD EPYC), summing to 3.7 min.", "r²SCAN+rVV10 single point, 3 runs (16 atoms): from 14 s (30 k-points) to 23 s (36 k-points) on 4 vCPUs (Intel Xeon), summing to 58 s.", "r²SCAN+rVV10 single point with band energies, 5 runs (48 atoms, cell with vacuum): from 53 s (9 k-points, bands at 16 k-points) to 95 s (9 k-points, bands at 20 k-points) on 16 vCPUs (AMD EPYC), summing to 5.6 min.", "r²SCAN+rVV10 single point with band energies, 2 runs (16 atoms, bands at 1 k-point): 25 s (54 k-points) and 30 s (3×3×3 k-mesh) on 4 vCPUs (AMD EPYC).", "HSE06 single point (16 atoms, 54 k-points): 43 s on 16 vCPUs (AMD EPYC).", "HSE06 single point, 5 runs (32 atoms, 4 k-points, cell with vacuum): 32 to 71 s each on 16 vCPUs (AMD EPYC), summing to 4.3 min.", "Together these used 8.0 vCPU-hours.", "These runs were for 5 cuts of its faces together."]}}